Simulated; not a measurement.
{"formula": "Cu2Ge3O8", "space_group": "C2/m", "property": "lattice thermal conductivity", "of": {"temperature_K": 300}, "method": {"name": "the phonons' Boltzmann equation with three-phonon, four-phonon and isotope scattering but none by spins, and wave-like tunnelling between branches, on forces from r²SCAN", "program": "The DFT code, phono3py 4.13 and FourPhonon 1.3, with our own scripts for the force constants", "known_error": "In our test of r²SCAN near 300 K on 44 crystals that are bonded in three dimensions, it lay typically 13% above single crystals' measured values and 50% above polycrystals', and one in ten was off by a factor of 2. None of those was a metal or a magnet, or held hydrogen."}, "notes": ["The crystal is taken as perfectly ordered, and any mixing of its elements on one kind of site, as in a solid solution, would usually lower the conductivity, and greatly if their masses differ widely.", "The conductivity is a mean over directions, for the perfect lattice as it is at 0 K, whether or not that survives to this temperature.", "The force constants were fitted to the forces in 54 randomly displaced supercells, with Born charges found by perturbation theory with PBEsol+U, on the crystal as relaxed in that, with a U of 7 eV on Cu.", "The strongest bonds set the cubic forces' share, which says little of a loosely held atom.", "The carriers' medians are weighted by the heat that each mode carries, and that of the free path needn't be the product of the other two. These medians follow whichever modes still carry the heat, so more scattering can raise them.", "Branches are counted from the lowest at each wavevector.", "The phonons' mesh has 630 wavevectors, and a listed mode's share of the heat is that of all its equivalent wavevectors together. The modes nearest Γ also stand for the longer waves that the mesh misses, so their shares, and those of the lowest frequencies, depend on the mesh.", "Tunnelling between branches is in the conductivity, and is left out of the shares of the heat and of the medians.", "The grains' walls are taken to scatter every phonon. The values by axis within one grain have the bulk crystal's tunnelling.", "An element's sites are numbered in the order in which the structure lists them.", "The heat capacity and the diffusivity too are the vibrations' alone.", "Wavevectors q are in the reciprocal axes of the conventional cell.", "The remaining notes are on the crystal's structure and ground state.", "r²SCAN can choose the wrong magnetic order, or give one to a crystal that really has none."], "caution": "The crystal's structure or ground state is in some doubt; see the notes after the results.", "values": {"conductivity_W_per_m_K": 11, "conductivity_by_axis_W_per_m_K": {"a": 8.8, "b": 12, "c": 11}, "isotopically_pure_conductivity_W_per_m_K": 11, "conductivity_in_100_nm_grains_W_per_m_K": 6.4, "conductivity_by_axis_within_one_100_nm_grain_W_per_m_K": {"a": 4.8, "b": 7.6, "c": 6.7}, "frequency_below_which_heat_is_carried_in_100_nm_grains_cm-1": {"50%": 93, "90%": 265}, "percent_of_heat_by_the_lowest_three_branches_in_100_nm_grains": 72, "lattice_thermal_diffusivity_mm2_per_s": 3.7, "isochoric_heat_capacity_MJ_per_m3_K": 2.92, "heat_carriers": {"median_free_path_nm": 63, "median_speed_km_per_s": 3.8, "median_lifetime_ps": 14, "percent_of_heat_capacity_that_carries_half_the_heat": 0.6}, "frequency_below_which_heat_is_carried_cm-1": {"50%": 75, "90%": 193}, "percent_of_heat_by_frequency_cm-1": {"0 to 50": 26, "50 to 100": 47, "100 to 150": 12, "150 to 200": 5, "200 to 250": 3, "250 to 300": 1, "300 to 350": 1, "over 350": 4}, "percent_of_heat_by_branch": {"1": 26, "2": 29, "3": 28, "4": 1, "5": 1, "6": 1, "7 to 39": 13}, "modes_that_carry_the_most_heat": [{"branch": 3, "at": "q = (0, 1/7, 0)", "equivalent_wavevectors": 2, "frequency_cm-1": 70, "speed_km_per_s": 7.9, "lifetime_ps": 34, "percent_of_heat": 4.2}, {"branch": 3, "at": "q = (1/5, 0, 0)", "equivalent_wavevectors": 2, "frequency_cm-1": 45, "speed_km_per_s": 6.5, "lifetime_ps": 58, "percent_of_heat": 3.6}, {"branch": 3, "at": "q = (0, 0, 1/9)", "equivalent_wavevectors": 2, "frequency_cm-1": 54, "speed_km_per_s": 7.1, "lifetime_ps": 34, "percent_of_heat": 2.9}, {"branch": 2, "at": "q = (1/5, 0, −1/9)", "equivalent_wavevectors": 2, "frequency_cm-1": 32, "speed_km_per_s": 4.5, "lifetime_ps": 80, "percent_of_heat": 2.5}, {"branch": 3, "at": "q = (1/5, 1/7, 0)", "equivalent_wavevectors": 4, "frequency_cm-1": 76, "speed_km_per_s": 7.3, "lifetime_ps": 14, "percent_of_heat": 2.3}, {"branch": 3, "at": "q = (0, 1/7, 1/9)", "equivalent_wavevectors": 4, "frequency_cm-1": 84, "speed_km_per_s": 7.1, "lifetime_ps": 14, "percent_of_heat": 2.2}, {"branch": 3, "at": "q = (1/5, 1/7, −1/9)", "equivalent_wavevectors": 4, "frequency_cm-1": 85, "speed_km_per_s": 6.7, "lifetime_ps": 17, "percent_of_heat": 2.1}, {"branch": 1, "at": "q = (0, 0, 1/9)", "equivalent_wavevectors": 2, "frequency_cm-1": 27, "speed_km_per_s": 4.4, "lifetime_ps": 62, "percent_of_heat": 2.0}], "heat_capacity_weighted_anharmonic_linewidth_percent_of_frequency": 1.8, "cubic_forces_at_classical_thermal_displacements_percent_of_harmonic": 13, "four_phonon_percent_of_heat_carrying_phonons_scattering": 4, "tunnelling_percent_of_conductivity": 4}, "structure": {"cell": {"a": 9.783, "b": 5.63, "c": 4.956, "beta": 101.15}, "sites": [["Cu", "4i", 0.2806, 0, 0.9314], ["Ge", "2a", 0, 0, 0], ["Ge", "4h", 0, 0.2616, 0.5], ["O", "4i", 0.0962, 0, 0.3633], ["O", "4i", 0.3954, 0, 0.6084], ["O", "8j", 0.1169, 0.2269, 0.868]], "relaxed_in": "r²SCAN", "starting_structure": "a calculated one from the Alexandria database"}, "ground_state": {"method": "r²SCAN", "program": "dft", "energy_above_hull_meV_per_atom": 81, "magnetic_order": "antiferromagnetic"}, "notes_on_the_results": {"notes": ["The forces are those of the antiferromagnetic state that was calculated, at 0 K. Its spins then have less symmetry than the crystal, so the fit averages the force constants over their domains, and misses the harmonic forces by 0.5%. Heat that the spins carry is left out, and so is their scattering of phonons. That scattering would lower the lattice's part, above all where the spins are disordered. In our test at 300 K, MnF₂, MnO and MnTe, and NiO and Fe₂O₃ with a U, came out at 0.7 to 1.4 times their measured conductivities, but Cr₂O₃ at 3.4 times.", "The conductivity would be 4% higher without four-phonon scattering, and unchanged in the relaxation-time approximation.", "Our own correction for the longest sound waves, which phono3py's mesh samples poorly, gives 16% of the conductivity.", "Tunnelling isn't calculated again for the mean values without four-phonon scattering, with one isotope of each element and in grains, but is held at 0.41 W/(m K).", "By the fitted force constants, the lowest optical mode at Γ is 150 cm⁻¹, moving the atoms mostly along c, with 98% of its kinetic energy on Cu; and the lowest mode of the waves that double the cell, at the zone-boundary point q = (1, 0, 0), is 71 cm⁻¹, moving the atoms mostly along c, with 58% of its kinetic energy on Ge (38% on Ge2 and 20% on Ge1), 28% on O (12% on O3) and 14% on Cu.", "A separate calculation of its harmonic spectrum, by frozen waves, found no imaginary mode at its own wavevectors.", "The remaining notes are on the crystal's structure and ground state.", "Without a U, the gap in r²SCAN of a compound with moments on an open d shell can be several times too narrow."]}, "run_times": {"this_property": ["Drawing of randomly displaced supercells: 4 s on 4 vCPUs (AMD EPYC).", "r²SCAN single point, 58 runs (spin-polarised): from 29 s (78 atoms, 2×2×2 k-mesh) to 5.0 min (130 atoms, 12 k-points) on 16 vCPUs, summing to 83 min.", "PBEsol+U single point, 2 runs (26 atoms, 32 k-points, spin-polarised): 22 to 23 s each on 4 vCPUs (AMD EPYC).", "PBEsol+U single point (26 atoms, 160 k-points, spin-polarised): 40 s on 16 vCPUs (AMD EPYC).", "PBEsol+U search for the lowest filling of the orbitals (26 atoms, 12 k-points, spin-polarised, light settings): 58 s on 4 vCPUs (AMD EPYC).", "PBEsol+U relaxation (26 atoms, 32 k-points, spin-polarised, 6 steps): 34 s on 16 vCPUs (Intel Xeon).", "PBEsol+U single point with band energies, 2 runs (26 atoms, 160 k-points, spin-polarised): 37 s (bands at 53 k-points) and 76 s (bands at 155 k-points) on 16 vCPUs (AMD EPYC).", "PBEsol+U DFPT permittivity and Born charges with their ground state (26 atoms, 60 k-points, 144-point k-mesh for the field's response in a reduced basis, spin-polarised): 17 min on 16 vCPUs (AMD EPYC).", "phono3py and FourPhonon, phonon Boltzmann transport with three-phonon scattering and randomly sampled four-phonon processes, after a fit of force constants to given forces (13 atoms, 630 three-phonon q-points): 6.7 min on 16 vCPUs (Intel Xeon).", "Together these used 29 vCPU-hours."]}}